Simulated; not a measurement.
{"formula": "HgCd2Se3", "space_group": "Cc", "property": "piezoelectric response", "method": {"name": "r²SCAN+rVV10, from the Berry phases and stresses of strained cells, the Born charges and the vibrations at Γ, at 0 K, with the response to a field in r²SCAN", "program": "dft", "known_error": "In our tests of r²SCAN on three crystals like wurtzite, d₃₃ was 2 to 20% from the measured one, and a soft crystal's coefficients, or those whose electrons' and atoms' parts largely cancel, can be much further off."}, "notes": ["The coefficients are the independent ones of one domain, in Voigt's notation, with x along a and y in the plane of a and b. e is for a held strain, and d for a free crystal.", "The values leave out spin–orbit coupling.", "The remaining notes are on the crystal's structure and ground state.", "With spin–orbit coupling a gap in r²SCAN+rVV10 is usually too narrow, so it needn't be nearer the real one than the gap without."], "caution": "Some of these results are doubtful; see the notes after them.", "structure": {"cell": {"a": 7.488, "b": 12.97, "c": 7.495, "beta": 109.52}, "sites": [["Hg", "4a", 0, 0.0839, 0], ["Cd", "4a", 0.0005, 0.25, 0.5007], ["Cd", "4a", 0.4986, 0.083, 0.5007], ["Se", "4a", 0.3732, 0.4159, 0.1234], ["Se", "4a", 0.3744, 0.2486, 0.627], ["Se", "4a", 0.3773, 0.0836, 0.127]], "relaxed_in": "r²SCAN+rVV10", "starting_structure": "a calculated one from the Alexandria database"}, "values": {"largest_longitudinal_e_C_per_m2": 0.31, "largest_longitudinal_d_pC_per_N": 7.4, "largest_shear_d_pC_per_N": 12.9, "size_of_hydrostatic_d_pC_per_N": 0.1, "largest_longitudinal_g_mV_m_per_N": 57.9, "largest_thickness_coupling_k2_percent": 0.9, "largest_shear_thickness_coupling_k2_percent": 2.6, "largest_clamped_film_e31f_C_per_m2": 0.31, "largest_harvesting_figure_GPa": 0.8, "e_C_per_m2": {"e11": 0.21, "e12": -0.22, "e13": 0.01, "e15": 0.15, "e24": 0.15, "e26": -0.2, "e31": 0.15, "e32": 0.16, "e33": -0.31, "e35": 0.0}, "d_pC_per_N": {"d11": 5.0, "d12": -5.2, "d13": 0.2, "d15": 7.1, "d24": 8.1, "d26": -9.3, "d31": 3.6, "d32": 3.8, "d33": -7.4, "d35": -0.2}, "elastic_constants_GPa": {"C11": 77.0, "C12": 44.5, "C13": 40.2, "C22": 77.1, "C23": 40.2, "C33": 81.9, "C44": 11.8, "C55": 11.9, "C66": 16.3, "C15": 6.3, "C25": -6.4, "C35": -0.1, "C46": -6.3}}, "ground_state": {"method": "r²SCAN+rVV10", "program": "dft", "energy_above_hull_meV_per_atom": 12, "magnetic_order": "none"}, "notes_on_the_results": {"notes": ["The longitudinal e is largest in size along (x, y, z) = (0.00, 0.00, 1.00), at −0.31 C/m². Of that, +0.88 comes from the electrons with the atoms held, and −1.19 from the atoms' shifts, to which the vibration at 148 cm⁻¹ (71% Se, 17% Cd and 12% Hg, by kinetic energy) gives −0.84.", "A plate's most nearly longitudinal thickness vibration has a coupling k² of up to 0.9%, with the plate's normal along (x, y, z) = (0.00, 0.00, 1.00). Along it, the static permittivity with the cell held is 14.3, and the stiffness against stretching is 82 GPa. A shear thickness vibration's k² is up to 2.6%, with the normal along (x, y, z) = (−0.28, 0.50, 0.82). Its motion is along (x, y, z) = (−0.41, 0.71, −0.58), with an e of 0.27 C/m² in size and a stiffness at zero field of 20.8 GPa. The static permittivity along that normal is 14.3.", "In a film that its substrate holds in the plane, the transverse coefficient e₃₁,f, which is the charge on its faces for a stretch in the plane, is up to 0.31 C/m² in size, with the film's normal along (x, y, z) = (0.01, 0.00, 1.00). With that normal, e₃₁,f is +0.31 C/m² for a stretch along (x, y, z) = (0.00, 1.00, 0.00), against +0.30 for one across that. Of the +0.31, −0.87 comes from the electrons with the atoms held, and +1.18 from the atoms' shifts, to which the vibration at 148 cm⁻¹ (71% Se, 17% Cd and 12% Hg, by kinetic energy) gives +0.89. The harvesting figure e₃₁,f²/ε is up to 0.8 GPa, with the normal along (x, y, z) = (−0.47, 0.82, 0.33), where the film's relative permittivity is 13.9.", "In size, the largest longitudinal d is 7.4 pC/N, along (x, y, z) = (0.00, 0.00, 1.00). The largest voltage coefficient g of a plate with electrodes on its faces, which is d over the free crystal's permittivity, both along its normal, is 57.9 mV m/N, along (x, y, z) = (0.94, 0.00, 0.33). The largest shear coefficient of any cut is 12.9 pC/N in size, with the field along (x, y, z) = (−0.82, 0.00, 0.58), and the shear in the plane normal to the field. The hydrostatic coefficient, which is the polarisation that an equal pressure on all sides gives, is 0.1 pC/N in size.", "The electrons' and the atoms' parts largely cancel, so e and the figures that follow from it are rough.", "The remaining notes are on the crystal's structure and ground state.", "In r²SCAN+rVV10, a gap as narrow as this crystal's is often half the real one, or less."]}, "run_times": {"this_property": ["r²SCAN+rVV10 finite-difference Γ-point phonons with their ground state (12 atoms, 5×5×5 k-mesh): 9.3 min on 16 vCPUs (AMD EPYC).", "r²SCAN DFPT permittivity and Born charges with their ground state (12 atoms, 5×5×5 k-mesh, further k-points of its own for the field's response): 3.6 min on 16 vCPUs (AMD EPYC).", "r²SCAN+rVV10 single point with Berry-phase polarisation, 9 runs (12 atoms, 6×6×6 k-mesh): 2.0 to 4.2 min each on 16 vCPUs (AMD EPYC), summing to 26 min.", "Together these used 10 vCPU-hours."]}}